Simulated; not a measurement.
{"formula": "Ba8RhAu2Ga", "space_group": "Cmmm", "property": "optical response and colour of a metal", "method": {"name": "r²SCAN", "program": "dft", "known_error": "In our tests on 21 metals, its reflectance near 633 nm missed the measured one by 4 percentage points in the median, but by 19 to 28 in copper, TiN and AuAl₂, and in an earlier test by 38 in VN."}, "notes": ["The spectrum is that of independent particles, without local fields or spin–orbit coupling. The free electrons' damping isn't calculated, but taken as 0.1 eV. The transitions between bands are smeared by 0.1 eV, and their lifetimes, which would smooth peaks and dips, are left out.", "A reflectance is a flat surface's at normal incidence, and the colour is that of its mirror reflection in daylight. They and ε are means over polarisations. The film is free-standing and has that mean ε, and the sunlight is AM1.5G. The sphere is far smaller than the wavelength, and a value for a range is a mean over photon energy.", "The lowest plasmon is taken as the first energy at which ε₁ rises through zero with an ε₂ under 2, or under 5 if that zero is sharp. The strongest peak of energy loss can lie far higher."], "structure": {"cell": {"a": 10.741, "b": 10.954, "c": 9.796}, "sites": [["Ba", "4i", 0, 0.2873, 0], ["Ba", "4j", 0, 0.302, 0.5], ["Ba", "8o", 0.1924, 0, 0.2276], ["Rh", "2a", 0, 0, 0], ["Au", "4l", 0, 0.5, 0.2465], ["Ga", "2d", 0, 0, 0.5]], "relaxed_in": "r²SCAN", "starting_structure": "a calculated one from the Alexandria database"}, "values": {"unscreened_plasma_energy_of_free_electrons_eV": 1.79, "least_unscreened_plasma_energy_over_polarisations_eV": 1.58, "polarisation_of_plasmon_and_onset": "along b", "lowest_plasmon_eV": 7.62, "interband_onset_eV": null, "reflectance_percent": {"450 nm": 44, "550 nm": 57, "633 nm": 60, "650 nm": 59}, "permittivity_at_633_nm": {"ε1": -6.7, "ε2": 11}, "interband_ε2": {"0.5 eV": 28, "0.75 eV": 28, "1 eV": 24, "1.25 eV": 22, "1.5 eV": 19, "2 eV": 9.8, "3 eV": 4.0, "5 eV": 3.6}, "plasmonic_quality_−ε1/ε2_at_633_nm": 0.63, "colour_CIELAB": {"L*": 79, "a*": 1, "b*": 12, "C*": 12}, "sunlight_absorbed_by_an_opaque_piece_percent": 46, "daylight_through_a_10_nm_film_percent": 49, "width_of_hyperbolic_range_eV": 0.0, "absorption_of_a_small_sphere_in_water_um2_per_um3": {"400 to 700 nm": 44, "700 to 1350 nm": 7.5}, "mean_interband_ε2_from_800_to_2500_nm": 24}, "ground_state": {"method": "r²SCAN", "program": "dft", "energy_above_hull_meV_per_atom": 60, "magnetic_order": "none"}, "notes_on_the_results": {"notes": ["The free electrons' plasma energy is 1.79 eV (1.6 along a, 2.0 along b and 1.8 along c). The plasmon is given for light polarised along b, where the crystal conducts best. That polarisation's ε₁ first rises through zero at 0.53 eV, but with an ε₂ of 34 that is too damped to count as a plasmon. The lowest zero that is sharp, or has little loss, is the plasmon at 7.62 eV. By axis, the lowest plasmons are: 6.98 eV (a zero at 0.45 eV is too damped) along a, 7.62 eV (a zero at 0.53 eV is too damped) along b and 7.56 eV (a zero at 0.30 eV is too damped) along c.", "Up to 8 eV, the mean ε₂ of the transitions between bands has a local peak of 3.6 at 5.6 eV. For light polarised along b, the ε₂ of the transitions between bands is already over 1 at 0.3 eV, the lowest energy that is looked at, so no onset is given. A clear window, in which it stays under 1 just above the plasmon, is looked for only where the plasmon lies under 5 eV.", "At 633 nm, depending on the polarisation, it reflects 62% along a, 62% along b and 55% along c, a contrast of 7 points.", "Between 0.5 and 5 eV, a small sphere of it in water absorbs with its most prominent peak at 3.16 eV, where its cross-section for each volume is 81 μm² per μm³ and ε is −2.3 + 3.3i for the polarisation that absorbs most. The sphere's plasmon needs ε₁ near −3.5 and a small ε₂.", "From 0.77 eV to 1.46 eV, ε₁ is negative for one polarisation and positive for another, and that is the widest of several such stretches. But to count as hyperbolic it has to be larger in size than ε₂ in both, and no such range is 0.05 eV wide. Within that stretch it comes nearest at 0.92 eV, where ε is 15 + 24i along a, 0.78 + 27i along b and −4.8 + 26i along c.", "The remaining notes are on the crystal's structure and ground state.", "The crystal's relaxation began in space group P2/m with 12 atoms in the primitive cell, and ended within 0.03 Å of the higher symmetry of space group Cmmm."]}, "run_times": {"this_property": ["r²SCAN single point with independent-particle optics (12 atoms, 96 k-points, 48-point k-mesh for the optics, 268 bands, k·p interpolation between the k-points): 86 s on 16 vCPUs (AMD EPYC)."]}}